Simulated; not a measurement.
{"formula": "CaMn2F6", "space_group": "P4_2/mnm", "property": "electric field gradients and quadrupole couplings", "method": {"name": "r²SCAN+U (U = 1.7 eV on Mn)", "program": "dft", "known_error": "In our tests on 74 crystals, none a known magnet or with a U, 83 quadrupole couplings lay typically 10% from the measured ones, but small ones can be far off, and in four salts with nearly degenerate d orbitals Fe's Mössbauer splittings were mostly 1.6 to 3 times too large."}, "notes": ["The gradients are for atoms at rest. Vzz is the tensor's principal value of largest size. A coupling is the size of eQVzz/h, for the isotope's tabulated quadrupole moment Q (Stone, IAEA, INDC(NDS)-0833, 2021). A site's number counts its element's sites in the structure's order.", "The gradients are those of the magnetic state, whose order, uneven filling of the orbitals or slight distortion can give a site a gradient or an asymmetry that the structure's symmetry forbids. Where it makes a site's atoms differ, the largest is given. An NQR line leaves out the hyperfine field of that order, which would split it.", "The remaining notes are on the crystal's structure and ground state.", "In our tests on five chlorides and bromides, the gap in r²SCAN with a U was up to 1.5 eV too narrow. We have tested no fluoride, whose gap may be several eV too narrow.", "r²SCAN+U can choose the wrong magnetic order, or give one to a crystal that really has none."], "caution": "Some of these results are doubtful; see the notes after them.", "structure": {"cell": {"a": 4.986, "c": 10.163}, "sites": [["Ca", "2a", 0, 0, 0], ["Mn", "4e", 0, 0, 0.3328], ["F", "4f", 0.3154, 0.3154, 0], ["F", "8j", 0.3001, 0.3001, 0.3259]], "relaxed_in": "r²SCAN+U (U = 1.7 eV on Mn)", "starting_structure": "a calculated one from the Alexandria database"}, "values": {"sites": {"Ca": {"Vzz_1e21_V_per_m2": 2.57, "asymmetry": 0.14, "isotope": "43Ca", "quadrupole_coupling_size_MHz": 2.53, "highest_NQR_line_MHz": 0.542}, "Mn": {"Vzz_1e21_V_per_m2": 2.51, "asymmetry": 0.21, "Vzz_axis": "at right angles to c", "isotope": "55Mn", "quadrupole_coupling_size_MHz": 20.1, "highest_NQR_line_MHz": 5.96}, "F1": {"Vzz_1e21_V_per_m2": -3.78, "asymmetry": 0.86}, "F2": {"Vzz_1e21_V_per_m2": 4.95, "asymmetry": 0.85}}}, "ground_state": {"method": "r²SCAN+U", "program": "dft", "energy_above_hull_meV_per_atom": 32, "magnetic_order": "antiferromagnetic"}, "notes_on_the_results": {"notes": ["By Löwdin's projections, Mn's d orbitals hold 5.18 electrons, and dxy + dx²−y² − (dxz + dyz)/2 − dz² is +0.02, with z along the axis of Vzz. These counts move charge from anions to cations, so they compare only between sites with like neighbours, and to about 0.03 electron. A positive imbalance makes Vzz more positive, but uneven p orbitals, which aren't counted, often outweigh it.", "Where the asymmetry is near 1, Vzz's sign and axis say little."]}, "run_times": {"this_property": ["r²SCAN+U single point with electric field gradients (18 atoms, 144 k-points, spin-polarised): 86 s on 4 vCPUs (AMD EPYC).", "r²SCAN+U single point (18 atoms, 144 k-points, spin-polarised): 1.8 min on 4 vCPUs (AMD EPYC).", "Together these used 13 vCPU-minutes."]}}